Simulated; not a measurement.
{"formula": "Pd3P2S8", "space_group": "P-3m1", "property": "point defect", "of": {"defect": "F on S's site", "site": ["S", "2d", "1/3", "2/3", 0.5972]}, "method": {"name": "DD-RSH-CAM supercell at one k-point, with the atoms held where r²SCAN+rVV10 left them after a search in PBEsol, and corrected for its size", "program": "VASP 6.6.1, with our DFT code for the band gap and the permittivities, and pydefect 0.10.1 for the correction", "known_error": "Seventeen donors' levels were 0.19 eV from measured ones on average, but the six deeper than 0.1 eV were 0.4 off and the worst 1.7."}, "notes": ["VASP then ran DD-RSH-CAM on four of the defect's structures and on the perfect cell, with the atoms held. Those are the states that were stable in r²SCAN or might become so, and the hybrid hasn't tested any other charge. The valence-band top is the perfect cell's highest level, moved by r²SCAN's step from its k-point to the true top, and the gap of 3.3 eV is DD-RSH-CAM's by our DFT code. DD-RSH-CAM's share of exact exchange falls from 100% at short range to 16% at long range, which is the inverse of the crystal's electronic permittivity, and is half way between at 0.4 Å. Where a band edge is made of d levels whose shell isn't full, DD-RSH-CAM's gap can be far too wide: by 1 to 3 eV in the monoxides from MnO to NiO (Liu et al., 2020, J. Phys.: Condens. Matter 32, 015502). In our tests it is 0.7 eV too wide in TiO₂, whose shell is empty, and in LiCoO₂, whose cobalt has no moment, it is 6.5 eV where HSE06 gives 4.2.", "Only the nearest neighbours are listed, so longer bonds may be left out.", "The remaining notes are on the crystal's structure and ground state.", "The gap in r²SCAN+rVV10 is typically 20 to 30% too narrow, by our tests."], "caution": "Some of these results are doubtful; see the notes after them.", "values": {"host_band_gap_eV": 3.25, "stable_charges": [1, 0, -1], "transition_levels": [{"charges": "+1/0", "above_valence_band_eV": 2.16, "below_conduction_band_eV": 1.1}, {"charges": "0/-1", "above_valence_band_eV": 2.72, "below_conduction_band_eV": 0.53}]}, "structure": {"cell": {"a": 6.882, "c": 7.242}, "sites": [["Pd", "3e", 0.5, 0, 0], ["P", "2d", "1/3", "2/3", 0.3333], ["S", "2d", "1/3", "2/3", 0.5972], ["S", "6i", 0.1794, 0.8206, 0.1872]], "relaxed_in": "r²SCAN+rVV10", "starting_structure": "a measured one from the Crystallography Open Database"}, "ground_state": {"method": "r²SCAN+rVV10", "program": "our DFT code", "energy_above_hull_meV_per_atom": 0, "magnetic_order": "none"}, "notes_on_the_results": {"notes": ["Charges from +1 to −1 were calculated, in a supercell of 52 atoms whose images lie 10.0 Å apart. There, at one mean-value k-point, away from Γ, VASP relaxed ten defect structures with PBEsol, and then, with r²SCAN+rVV10, the best at each charge that the defect held. A relaxation stops, often at its first step in the second functional, once it is predicted to gain under 4 meV more in the first or 8 meV in the second, and that gain is counted. One that runs out of steps may have up to 50 meV left. The size correction (after Kumagai and Oba) uses a static permittivity of 6.9 to 8.1 by axis. Of two sites it is on the one that is lowest at a charge of +1, by 1.73 eV in PBEsol. Its other charges were started only there, and on another site its levels may differ.", "As the Fermi level rises through the gap, the defect's charge goes from +1 to 0, then −1. (+1/0) lies 2.16 eV above the valence-band top and 1.10 eV below the conduction-band bottom. (0/−1) lies 2.72 eV above the valence-band top and 0.53 eV below the conduction-band bottom.", "Counting from the valence-band top, the study from r²SCAN+rVV10's energies, in HSE06's gap of 2.6 eV, has (+1/−1) at 1.88 eV. That puts (+1/−1) 0.72 eV below HSE06's conduction-band bottom.", "At a charge of +1, it has 1 P at 1.57 Å, where S had 1 P at 1.91 Å, and lies 0.6 Å off the site. At a charge of 0, with one unpaired electron and 69% of the atoms' spin on one Pd, it has 1 P at 1.57 Å, where S had 1 P at 1.91 Å, and lies 0.6 Å off the site. At a charge of −1, it has 1 P at 1.70 Å, where S had 1 P at 1.91 Å, and lies 1.3 Å off the site.", "At a charge of +1, DD-RSH-CAM leaves a force of 1.7 eV/Å, net of any in the perfect cell, on an atom, so that state might gain up to some tenths of an eV by relaxing."]}, "run_times": {"this_property": ["Our DFT code, r²SCAN DFPT permittivity and Born charges with their ground state (13 atoms, 4×4×4 k-mesh, further k-points of its own for the field's response): 11 s on 16 vCPUs (AMD EPYC).", "Our DFT code, RPA@r²SCAN dielectric matrix at one q-point with its ground state (13 atoms, 9 k-points, 1,239 empty bands, 150 eV screening cutoff): 44 s on 16 vCPUs (AMD EPYC).", "Our DFT code, DD-RSH-CAM single point (13 atoms, 48 k-points): 36 s on 16 vCPUs (AMD EPYC).", "Our DFT code, DD-RSH-CAM's screened stand-in single point with band energies (13 atoms, 48 k-points, bands at 1 k-point): 75 s on 16 vCPUs (AMD EPYC).", "Our DFT code, r²SCAN single point, 2 runs (13 atoms): 10 s (48 k-points) and 12 s (144 k-points) on 4 vCPUs (AMD EPYC).", "Our DFT code, r²SCAN single point with band energies, 3 runs (13 atoms): from 9 s (48 k-points, bands at 19 k-points) to 13 s (48 k-points, bands at 40 k-points) on 4 vCPUs (AMD EPYC), summing to 33 s.", "Our DFT code, HSE06 single point (13 atoms, 48 k-points): 34 s on 16 vCPUs (AMD EPYC).", "Our DFT code, r²SCAN DFPT Γ-point phonons, permittivity and Born charges with their ground state (13 atoms, 4×4×4 k-mesh, further k-points of its own for the field's response): 40 s on 16 vCPUs (AMD EPYC).", "pydefect, finite-size charge corrections, 14 runs: 2 s each on 4 vCPUs, summing to 28 s.", "Its runs, timed or not, include those on the perfect crystal, and the semilocal search for the defect's structures."]}}